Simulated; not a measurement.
{"formula": "C10H14N8NiO2", "space_group": "C2/m", "property": "effective masses", "method": {"name": "r²SCAN+rVV10 without spin–orbit coupling or phonons, as the bare bands' conductivity masses, averaged over each edge's carriers at 300 K", "program": "The DFT code and BoltzTraP2 26.3.1"}, "notes": ["A carrier's mass is the harmonic mean over directions.", "The distance to the next band is the least at one k-point, among the states within 0.1 eV of the edge.", "A density-of-states mass is that of one band with both spins which would hold as many carriers.", "The moments are held in their order, which a real crystal may have lost at 300 K. Another order, even of nearly the same energy, can halve or double a heavy mass.", "Values are capped at 50 mₑ. A heavier mass is only rough, and the interpolation's noise can make it far too light.", "Coordinates of k are in the reciprocal axes of the conventional cell.", "The remaining notes are on the crystal's structure and ground state.", "Without a U, the gap in r²SCAN+rVV10 of a compound with moments on an open d shell can be several times too narrow.", "r²SCAN+rVV10 can choose the wrong magnetic order, or give one to a crystal that really has none."], "caution": "Some of these results are doubtful; see the notes after them.", "structure": {"cell": {"a": 12.975, "b": 7.304, "c": 7.962, "beta": 112.14}, "sites": [["Ni", "2a", 0, 0, 0], ["C", "4i", 0.18, 0, 0.3473], ["C", "4i", 0.1868, 0, 0.6568], ["C", "4i", 0.3601, 0, 0.5952], ["C", "8j", 0.1151, 0.3456, 0.9289], ["O", "4i", 0.0763, 0, 0.2797], ["N", "4i", 0.2392, 0, 0.5246], ["N", "4i", 0.3705, 0, 0.1388], ["N", "8j", 0.105, 0.1998, 0.9808], ["H", "4i", 0.0969, 0, 0.5883], ["H", "4i", 0.2295, 0, 0.2621], ["H", "4i", 0.3886, 0, 0.4829], ["H", "8j", 0.108, 0.3783, 0.3213], ["H", "8j", 0.2128, 0.1211, 0.743]], "relaxed_in": "r²SCAN+rVV10", "starting_structure": "a measured one from the Crystallography Open Database"}, "values": {"electron_mass_mₑ": 3.1, "electron_masses_by_direction_mₑ": {"along b": 1.2, "along a": 10, "normal to the ab plane": "over 50"}, "electron_density_of_states_mass_mₑ": 3.7, "effective_density_of_conduction_states_at_300_K_per_cm3": 1.8e+20, "conduction_bottom_at": "zone-boundary point k = (1, 0, 0)", "distance_to_the_next_conduction_band_of_its_spin_eV": 0.14, "distance_to_the_conduction_bottom_of_the_other_spin_eV": 1.28, "hole_mass_mₑ": 1.9, "hole_masses_by_direction_mₑ": {"along b": 0.66, "along a": 25, "normal to the ab plane": "over 50"}, "hole_density_of_states_mass_mₑ": 5.4, "effective_density_of_valence_states_at_300_K_per_cm3": 3.1e+20, "valence_top_at": "zone-boundary point k = (0.5, 0.5, −0.5)", "distance_to_the_next_valence_band_of_its_spin_eV": 0.23, "distance_to_the_valence_top_of_the_other_spin_eV": 0.1}, "ground_state": {"method": "r²SCAN+rVV10", "program": "dft", "energy_above_hull_meV_per_atom": 225, "magnetic_order": "ferromagnetic", "kind_of_order_is_decided_in_this_method": false}, "notes_on_the_results": {"notes": ["Electrons, whose edge lies at the zone-boundary point k = (1, 0, 0): 1.16 mₑ along b, 10.5 along a and 330 normal to the ab plane, with a harmonic mean of 3.13. Their density-of-states mass, that of one band with both spins which would hold as many carriers as all their valleys do, is 3.71 mₑ. At the edge's own wavevector, the next band of its spin lies 0.31 eV higher. Among the states within 0.1 eV of the edge, that vertical distance falls to about 0.14 eV. The other spin's edge lies about 1.28 eV higher.", "Holes, whose edge lies at the zone-boundary point k = (0.5, 0.5, −0.5): 0.66 mₑ along b, 25.0 along a and 650 normal to the ab plane, with a harmonic mean of 1.92. Their density-of-states mass, that of one band with both spins which would hold as many carriers as all their valleys do, is 5.40 mₑ. At the edge's own wavevector, the next band of its spin lies 0.46 eV lower. Among the states within 0.1 eV of the edge, that vertical distance falls to about 0.23 eV. The other spin's edge lies about 0.10 eV lower.", "HSE06 puts the valence top at zone-boundary point k = (0.5, 0.5, 0), so the holes' masses may differ from these.", "The remaining notes are on the crystal's structure and ground state.", "The magnetic order is undecided, since the lowest states are too close to rank with confidence. The spins lie 7.3 Å or more apart and hardly couple, so they would be paramagnetic at all but the lowest temperatures.", "The gap depends on the order: in r²SCAN+rVV10 and on the same k-points, another state, with opposed spins and no net moment, has a gap that is 0.26 eV wider."], "on_the_method": {"known_error": "We have no test on magnets or on bands as narrow as its electrons', whose masses depend strongly on the functional, and whose real carriers often hop as small polarons."}}, "run_times": {"this_property": ["r²SCAN+rVV10 single point with band energies, 5 runs (35 atoms, 144 k-points, spin-polarised): from 23 s (bands at 55 k-points) to 47 s (bands at 320 k-points) on 16 vCPUs (AMD EPYC), summing to 3.1 min.", "BoltzTraP2, band interpolation and Boltzmann transport (35 atoms, 7 bands, 577 irreducible k-points): 7 s on 4 vCPUs (AMD EPYC).", "Together these used 50 vCPU-minutes."]}}